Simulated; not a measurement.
{"formula": "CaCrF6", "space_group": "R-3", "property": "Bader charges", "method": {"name": "r²SCAN+U (U = 1 eV on Cr), with Bader's analysis of the density", "program": "our DFT code", "known_error": "In our tests on over 100 crystals, our DFT code's and VASP's mean charges of an element differed by 0.01 e in the median, and by about 0.3 e at most, in perchlorates, where our DFT code's match a calculation with all the electrons."}, "notes": ["A Bader charge is not an oxidation state: in a salt it's usually smaller, and in an alloy it also counts how the atoms share the space.", "Our own script averages the atoms' charges, and gives any maximum of the density on a bond between two like atoms of a non-metal or metalloid to those atoms.", "The remaining notes are on the crystal's structure and ground state.", "In our tests on five chlorides and bromides, the gap in r²SCAN with a U was up to 1.5 eV too narrow. We have tested no fluoride, whose gap may be several eV too narrow.", "r²SCAN+U can choose the wrong magnetic order, or give one to a crystal that really has none."], "caution": "The crystal's structure or ground state is in some doubt; see the notes after the results.", "structure": {"cell": {"a": 5.271, "c": 14.246}, "sites": [["Ca", "3a", 0, 0, 0], ["Cr", "3b", 0, 0, 0.5], ["F", "18f", -0.0187, 0.2721, 0.4255]], "relaxed_in": "r²SCAN+U (U = 1 eV on Cr)", "starting_structure": "a measured one from the Crystallography Open Database"}, "values": {"mean_charges_e": {"Ca": 1.73, "Cr": 2.36, "F": -0.68}, "mean_basin_volumes_Å3": {"Ca": 12.1, "Cr": 6.3, "F": 15.8}}, "ground_state": {"method": "r²SCAN+U", "program": "our DFT code", "energy_above_hull_meV_per_atom": 0, "magnetic_order": "ferromagnetic", "kind_of_order_is_decided_in_this_method": false}, "notes_on_the_results": {"notes": ["The remaining notes are on the crystal's structure and ground state.", "The magnetic order is undecided, since the lowest states are too close to rank with confidence.", "The gap depends on the order: in r²SCAN+U and on the same k-points, another state, with opposed spins and no net moment, has a gap that is 0.10 eV wider."]}, "run_times": {"this_property": ["Our DFT code, r²SCAN+U single point with Bader charges (8 atoms, 8×8×8 k-mesh, spin-polarised): 13 s on 16 vCPUs (Intel Xeon)."]}}